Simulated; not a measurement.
{"property": "migration barrier of a dopant or an impurity", "host": "HfSiO4", "host_structure": "zircon-type", "guest": "Mn", "defect": "interstitial Mn", "charge": 3, "unpaired_electrons": 4, "choice_of_charge": "A rough first look in r²SCAN tried the charges +3, +2, +1 and 0. This one was taken as the lowest of those over part of the gap. It needn't be the stable one at a given Fermi level.", "definition": "The highest point of the lowest path that was found on which the guest can travel without end in at least one direction, counted from the defect's lowest form (a form is a relaxed local minimum), at a fixed charge and spin. As for diffusion in equilibrium, the path needn't pass through that form, though a guest that starts there has to get out of it first. The guest may take a host atom's site while that atom stays beside it (within 3.3 Å for the lowest form, unless the path has a lower one, and about 4.7 Å on the way, or 0.3 Å more in the larger cell). It leaves out the energy to form the defect, and any trapping at others.", "method": "Plane-wave PAW DFT in our DFT code, on the host's r²SCAN lattice, with the supercell fixed and all atoms free. Forms were relaxed from many starts and joined by climbing-image elastic bands, in r²SCAN at 420 eV, in 96 sites with one mean-value k-point. The search then went on from its low forms and hops in 324 sites with the Γ point. In all it took 132 relaxations and 83 bands in r²SCAN. r²SCAN's barrier is from single points on the deciding structures, at 520 eV with one mean-value k-point. HSE06's adds to each of those the change from r²SCAN to HSE06 in the 96-site cell, where both relaxed the forms and the bands. HSE06 had no search of its own. The number of unpaired electrons was held, and a path on which it changes could be lower. A charged cell has a uniform background, and no correction, which would nearly cancel in a barrier. There is no zero-point, thermal, spin–orbit or added dispersion term.", "known_errors": "Against measured barriers of interstitials, r²SCAN missed 13 in covalent semiconductors, mostly silicon, by 0.11 eV on average (at worst 0.75 too low); 5 of H, Li and He in TiO₂, SnO₂ and In₂O₃ by 0.42 eV on average (at worst 1.15 too low); and 10 loosely measured ones, most in nitrides, by 0.43 eV on average (at worst 1.15 too low). HSE06 did about as well. None was of a halogen or in HfO₂, ZrO₂ or Al₂O₃, and a measured barrier can include trapping or be along a harder direction. The search can miss a lower form or path. A second one, with other random starts and twice the effort, moved 3 of 97 barriers by over 0.1 eV. VASP, on the same structures, came within 0.02 eV of 18 r²SCAN barriers of closed-shell defects in hosts with a gap, on average, and 0.11 at worst.", "migration_barrier_eV": {"r2SCAN": 0.72, "HSE06": 0.76}, "r2SCAN_barrier_is_for_travel": "along [0 0 1]", "directions": {"about": "These are r²SCAN's as relaxed, and those by extent count from form A. Directions and planes are in the conventional cell, and stand for their equivalents, which together may span more dimensions than one path does. All but the lowest had a lighter search, and so are upper bounds.", "r2SCAN_barriers_by_extent_of_travel_eV": {"along [0 0 1]": 0.72, "in all three dimensions": 1.75}}, "path": {"about": "Structures and energies here are r²SCAN's as relaxed, before the final single points, and energies count from form A. A letter stands for all of a form's copies by symmetry, and a hop may be taken either way. Up to five of the lowest forms are listed, with those on the path. Other atoms than those named may lie well off their sites.", "forms": {"A": {"r2SCAN_energy_eV": 0.0, "is": "Mn between the sites. Nearest to the guest are 6 O at 1.84 to 2.12 Å."}, "B": {"r2SCAN_energy_eV": 0.56, "is": "Mn between the sites. Nearest to the guest are 5 O at 1.75 to 2.09 Å."}}, "hops": [{"hop": 1, "between": ["A", "A"], "largest_moves": "Mn by 1.5 Å", "r2SCAN_energies_along_it_eV": [0.0, 0.28, 0.72, 0.29, 0.0], "is_the_highest": true}], "a_sequence_of_hops_that_repeats": [1], "at_the_highest_saddle": "Nearest to the guest are 4 O at 1.85 to 1.90 Å."}, "other_spins_with_energies_over_this_lowest_form": [{"unpaired_electrons": 2, "lowest_form_eV": {"r2SCAN_in_the_smaller_cell": 0.27}, "top_of_its_path_eV": {"r2SCAN_in_the_smaller_cell": 1.58}}], "r2SCAN_as_relaxed_by_sites_in_the_supercell_eV": {"96": 0.73, "324": 0.72, "96, for the larger cell's form and saddle": 0.73}, "structures": {"about": "The cells are the host's r²SCAN ones. The atoms are those within 4.5 Å of the guest, in Å from it, as r²SCAN relaxed them. The saddle needn't lie beside the lowest form.", "space_group": "I4_1/amd (141)", "conventional_cell_ang": [[6.582, 0.0, 0.0], [0.0, 6.582, 0.0], [0.0, 0.0, 5.971]], "supercell_ang": [[-9.872, 9.872, 8.957], [9.872, -9.872, 8.957], [9.872, 9.872, -8.957]], "lowest_form": ["Mn 0.00 0.00 0.00", "O 1.81 -0.24 0.25", "O -1.81 -0.22 -0.30", "O -0.36 -1.31 1.46", "O 0.39 1.64 -1.14", "O -0.42 1.73 1.13", "O 0.37 -1.36 -1.58", "Si -1.82 -1.57 0.73", "Si 1.79 -1.59 -0.79", "Hf 1.81 2.02 0.80", "Hf -1.83 2.01 -0.83", "O 1.66 0.64 2.60", "O -1.69 0.63 -2.64", "Hf 1.73 -1.50 2.28", "O 1.77 -2.69 0.35", "O -1.79 -2.69 -0.39", "Hf -1.74 -1.50 -2.33", "Si 1.64 1.80 -2.25", "Si -1.67 1.82 2.22", "O 2.83 1.89 -1.15", "O -2.86 1.89 1.12", "O -1.67 0.59 3.27", "O 1.66 0.58 -3.31", "O -2.88 -1.51 1.90", "O 2.88 -1.52 -1.93", "O 1.60 3.95 0.31", "O -1.64 3.96 -0.34", "O 0.40 -1.44 4.07", "O 3.77 1.87 1.17", "O 1.66 3.07 2.65", "O -0.43 -1.44 -4.12", "O 3.73 -1.43 1.81", "O -3.80 1.87 -1.20", "O -1.67 3.07 -2.68", "O -3.75 -1.43 -1.85", "Hf -1.73 -1.45 3.82", "Hf 1.69 -1.46 -3.84", "Si 1.64 1.83 3.72", "Si -1.67 1.83 -3.75"], "highest_saddle": ["Mn 0.00 0.00 0.00", "O -1.63 -0.30 -0.83", "O -0.30 -1.63 0.83", "O 1.82 -0.34 -0.42", "O -0.34 1.82 0.42", "Si -1.76 -1.76 0.00", "O 0.52 1.62 -1.83", "O 1.62 0.52 1.83", "Hf 1.95 1.95 0.00", "Si 1.79 -1.63 -1.51", "Si -1.63 1.79 1.51", "O -1.53 0.47 2.44", "O 0.47 -1.53 -2.44", "Hf 1.89 -1.67 1.57", "Hf -1.67 1.89 -1.57", "O 1.84 -2.78 -0.39", "O -2.78 1.84 0.39", "O -2.80 -1.69 1.17", "O -1.69 -2.80 -1.17", "O -1.56 0.52 -3.34", "O 0.52 -1.56 3.34", "Hf -1.57 -1.61 -3.08", "Hf -1.61 -1.57 3.08", "Si 1.72 1.71 -2.96", "Si 1.71 1.72 2.96", "O 2.96 1.78 -1.90", "O 1.78 2.96 1.90", "O 2.96 -1.57 -2.60", "O -1.57 2.96 2.60", "O 3.88 1.74 0.43", "O 1.74 3.88 -0.43", "O 3.86 -1.54 1.09", "O -1.54 3.86 -1.09", "O 1.74 0.50 -4.03", "O 0.50 1.74 4.03", "O 1.75 -3.66 1.93", "O -3.66 1.75 -1.93"]}, "warnings_in_any_run_including_those_set_aside": {"cutoff_below_recommended": "The cutoff of 420 eV is below the recommended 500 eV.", "changed_orbitals": "An atom's p, d or f electrons moved to other orbitals or atoms between two SCF runs.", "changed_spin": "The magnetic moment of an atom or the cell changed by 0.2 Bohr magnetons between two SCF runs.", "neb_electronic_states": "The barrier may be based on energies from two different electronic states.", "neb_end_point": "The last end point is at least 0.134 eV higher than another geometry on the same side of the energy maximum, so the barrier from this end point is underestimated."}, "run_times": ["a first look at one charge, with several r²SCAN relaxations side by side, in our DFT code (97 atoms): 918 s on 16 vCPUs (AMD EPYC).", "a stretch of the search, which is many r²SCAN relaxations and elastic bands, in our DFT code, 5 runs (97 atoms): 2,781 to 6,586 s each on 16 vCPUs (AMD EPYC).", "r²SCAN single point, in our DFT code, 8 runs (97 atoms): 15 to 69 s each on 16 vCPUs (AMD EPYC).", "a stretch of the search, which is many r²SCAN relaxations and elastic bands, in our DFT code (325 atoms): 3,124 s on 32 vCPUs (AMD EPYC).", "r²SCAN single point, at the higher cutoff and on the finer mesh, in our DFT code, 2 runs (325 atoms): 315 to 361 s each on 16 vCPUs (AMD EPYC).", "relaxations in r²SCAN and then in HSE06, in our DFT code (97 atoms): 242 s on 16 vCPUs (AMD EPYC).", "elastic bands in r²SCAN and then in HSE06, with their ends' relaxations, in our DFT code (97 atoms): 656 s on 16 vCPUs (AMD EPYC).", "HSE06 single point, in our DFT code (97 atoms): 152 s on 16 vCPUs (AMD EPYC)."]}